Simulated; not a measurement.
{"formula": "Lu2Mo3O12", "space_group": "P-42_1m", "property": "refractive index and optical absorption", "method": {"name": "r²SCAN by independent particles, moved to HSE06's gap, without excitons, local fields, phonons or spin–orbit coupling", "program": "dft", "known_error": "In our tests on 54 crystals with direct gaps over 1.2 eV, it missed the refractive index measured below the gap by 3% on average, while Abbe numbers were about a quarter too high, and absorption near the edge was often only half the measured."}, "notes": ["r²SCAN puts lutetium's filled 4f level too high, so it may form the valence top here or mix into it, where a real crystal's doesn't.", "The onsets share the error of HSE06's gap. In our tests on 35 oxides of early transition metals to which it gave over 4 eV, HSE06's gap was always wider than the measured one, mostly an edge of absorption, by 1.0 eV on average.", "The remaining notes are on the crystal's structure and ground state.", "In a wide-gap oxide of Ti, V, Nb, Ta, Mo or W, the gap in r²SCAN is typically 0 to 15% below the measured edge of absorption, by our tests."], "values": {"refractive_index_at_long_wavelengths": 1.94, "electronic_permittivity": 3.77, "refractive_index_at_589_nm": 1.99, "refractive_index_at_589_nm_by_polarisation": {"across c": 1.98, "along c": 2.01}, "birefringence_at_long_wavelengths": 0.029, "birefringence_at_589_nm": 0.032, "abbe_number": 29, "onset_of_direct_absorption_at_1_per_μm_eV": 5.16, "onset_above_band_gap_eV": 0.17, "onset_of_direct_absorption_at_10_per_μm_eV": 5.5, "direct_absorption_at_589_nm_per_μm": 0, "efficiency_of_an_ideal_solar_cell_0.5_μm_thick_by_direct_absorption_percent": 0.0}, "structure": {"cell": {"a": 7.267, "c": 10.44}, "sites": [["Lu", "4e", 0.1851, 0.6851, 0.2613], ["Mo", "2a", 0, 0, 0], ["Mo", "4e", 0.2058, 0.7058, 0.6443], ["O", "4e", 0.1932, 0.6932, 0.4768], ["O", "4e", 0.3746, 0.8746, 0.691], ["O", "8f", 0.0082, 0.2244, 0.7046], ["O", "8f", 0.0404, 0.8069, 0.098]], "relaxed_in": "r²SCAN", "starting_structure": "a guess, made by putting other elements into another crystal's structure, and relaxing or resizing it with learned potentials"}, "ground_state": {"method": "r²SCAN", "program": "dft", "energy_above_hull_meV_per_atom": 13, "magnetic_order": "none"}, "notes_on_the_results": {"notes": ["Every transition is moved up by 1.06 eV, which makes the least direct gap 5.02 eV, as in HSE06. The band gap in HSE06 is 4.98 eV, and without phonons nothing is absorbed between the two.", "The transition across r²SCAN's least direct gap, at Γ, is forbidden or nearly so: its Kane energy 2|p|²/m is under 0.01 eV. The first transition at that point whose mean Kane energy is 1 eV or more lies 0.77 eV higher.", "Some polarisation reaches 1 per μm at 5.14 eV, and at 5.27 eV all of them do, a spread of 0.13 eV. By axis, it is first reached at 5.14 eV across c and 5.27 eV along c.", "Up to 12 eV, the mean ε₂, smoothed by 0.1 eV, has peaks of 7.8 at 6.2 eV, 5.0 at 8.2 eV and 4.5 at 10.1 eV.", "The remaining notes are on the crystal's structure and ground state.", "The crystal lies 13 meV per atom above another structure of this formula, one from the Materials Project in space group Pbcn."]}, "run_times": {"this_property": ["HSE06 single point with band energies (34 atoms, 18 k-points, bands at 4 k-points): 58 s on 16 vCPUs (AMD EPYC).", "r²SCAN single point with independent-particle optics (34 atoms, 36 k-points, 18-point k-mesh for the optics, 326 bands, k·p interpolation between the k-points): 4.2 min on 4 vCPUs (Intel Xeon).", "r²SCAN single point with independent-particle optics (34 atoms, 36 k-points, 1 k-point for the optics, 113 empty bands): 2.2 min on 4 vCPUs (Intel Xeon).", "Together these used 41 vCPU-minutes."]}}